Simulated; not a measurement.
{"formula": "Ca12MgCu6", "space_group": "Im-3", "property": "plasma frequency and Fermi velocity", "method": {"name": "r²SCAN", "program": "The DFT code and BoltzTraP2 26.3.1", "known_error": "In our tests on 28 metals, its plasma frequencies missed the measured ones by 13% in the median and were mostly too high, most of all in the magnets Fe and FeSn, at 1.7 and 2.6 times the measured."}, "notes": ["BoltzTraP2 interpolated the bands from 396 irreducible k-points. The sums over the Fermi surface are at 300 K, without spin–orbit coupling. The plasma frequency is Drude's, unscreened. All electrons are taken to have one mean free path λ, which isn't calculated. Correlations that make electrons heavier are left out."], "values": {"plasma_frequency_eV": 2.58, "rms_fermi_velocity_1e5_m_per_s": 3.45, "resistivity_times_mean_free_path_1e-16_ohm_m2": 27.0}, "structure": {"cell": {"a": 10.405}, "sites": [["Ca", "24g", 0, 0.184, 0.3053], ["Mg", "2a", 0, 0, 0], ["Cu", "12e", 0.114, 0, 0.5]], "relaxed_in": "r²SCAN", "starting_structure": "a calculated one from the Alexandria database"}, "ground_state": {"method": "r²SCAN", "program": "dft", "energy_above_hull_meV_per_atom": 38, "magnetic_order": "none"}, "notes_on_the_results": {"notes": ["On their own k-mesh, these sums have 0.64 states per eV and atom at the Fermi level."]}, "run_times": {"this_property": ["r²SCAN single point with band energies, 7 runs (19 atoms, 5×5×5 k-mesh): from 9 s (bands at 11 k-points) to 55 s (bands at 320 k-points) on 16 vCPUs (AMD EPYC), summing to 4.3 min.", "BoltzTraP2, band interpolation and Boltzmann transport, 4 runs (19 atoms): from 3 s (12 bands, 35 irreducible k-points) to 7 s (12 bands, 396 irreducible k-points) on 4 vCPUs (Intel Xeon), summing to 17 s.", "Together these used 69 vCPU-minutes."]}}